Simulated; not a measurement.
{"title": "A matched pair for the selective deposition of Ru: Ru(EtCp)₂, with iPrOH as the inhibitor, on Ru(0001) and on Si₃N₄", "precursor": "Ru(EtCp)₂ [bis(ethylcyclopentadienyl)ruthenium]", "inhibitor": "iPrOH [isopropanol]", "co-reactant": "H₂ [hydrogen]", "series": ["Selective deposition: Ru(EtCp)₂ [bis(ethylcyclopentadienyl)ruthenium], after each inhibitor, on two surfaces. The first is bare Ru(0001), and the second is amorphous Si₃N₄ with 4.3 NH₂ and 4.3 NH per nm²"], "method": "Plane-wave PAW DFT, on periodic slabs. Learned potentials quenched any glass and proposed the poses and paths, and r²SCAN+rVV10 refined the lowest, so it gives the structures, bond lengths and charges. The other functionals' energies are single points on those structures, with hybrids only where the slab has a gap. A lower pose or path may exist, and only a few sorts of first reaction were searched. On a layer those were up to three sorts at what is left of the surface, and one attack on the inhibitor.", "known_errors": "Such calculations failed our test of whether they predict a measured selectivity. A kinetic rule, which we fixed beforehand, turned their energies into a call of growth on one surface, on the other, or with no selectivity. It was right for 22 of 50 published cases (44%), where always saying “no selectivity” is right for 25. Of the 25 selective cases it got 6 and had 3 backwards, and it called 9 of the other 25 selective. Where all the functionals agreed it was right for 19 of 38. On 24 further cases it got 11, as does that same guess. This tests the slabs, the energies and that rule together, and says nothing of any one energy's accuracy. The simpler comparisons of rates that are given here weren't tested themselves, and neither they nor the methods' agreement should be read as a forecast of whether or where a film grows. Each surface is one small, ideal patch, which is taken to stay as it is. A rate is that of the most reactive site that was found, however scarce, so a face with few such sites can seem as reactive as one with many. Steps, grain boundaries, dirt, later reactions, the precursor's decomposition in the gas and the growth of nuclei are left out, so a ratio of first steps' rates isn't a film's selectivity. This method's transition states missed our check against measurements: r²SCAN+rVV10 put 18 of 19, mostly of small molecules on silicon and metals, lower against the gas than experiments do, and was off by 0.38 eV on average (76% of their mean size, or 3.7 decades in a rate at 250 °C), and rev-vdW-DF2 by 0.30 eV (59%). A second check judged r²SCAN+rVV10's mean errors by pass marks that we fixed beforehand. Its measurements are mostly of small molecules, and its desorptions mostly of weakly bound ones, near 200 K. The 55 free-energy barriers to desorption from metals were 22% off, mostly too high, which passes, but is no better than guessing one value for all (rev-vdW-DF2 was 30% off, mostly too low, and misses). Without Au and Ag r²SCAN+rVV10's error is 32%, which would miss. The 31 on bare oxides and graphite were 18% off, which passes (rev-vdW-DF2 was 29% off, and misses). The 20 prefactors of desorption were 1.5 decades off, mostly too high, which only just passes, but is no better than guessing one value for all. The 16 free-energy barriers to a first reaction on metals were 26% off, mostly too low, which misses (rev-vdW-DF2 was 26% off, mostly too low, and misses). The 14 free-energy barriers to a layer's decomposition on metals were 51% off, mostly too high, which misses, and is no better than guessing one value for all (rev-vdW-DF2 was 50% off, and misses). The worst was four times too high, in a perfect layer that left its fragments no free site, and 3 more layers gave no value. The 10 chances that a precursor reacts at a collision were 4.2 decades off, too high in 8, which misses, and is no better than guessing one value for all (rev-vdW-DF2 was 4.0 decades off, too high in 8, and misses). About half of those references are our estimates from the dose that saturates a face, whereas the calculation is for its best site. The 12 chances that H₂ or CH₄ reacts at a collision with a metal were 1.6 decades off, too high in 12, which passes (rev-vdW-DF2 was 1.0 decades off, too high in 10, and passes). The 43 full layers' densities were 27% off, which misses. On metals the outcome was right for 42 of 43 molecules that react on heating, and 18 of 27 that leave whole, which misses. Another 5 of its slowest cases hadn't ended. No rate was checked for a precursor of Mo, Ru or Hf, on a native oxide, or for any precursor on a layer. The Si₃N₄ slab isn't in its lowest form. The values here count from the slab as it was prepared, unless they say otherwise.", "definitions": "Energies are electronic ones, in eV, with no zero-point term. A binding energy, a top and a reaction energy count from the surface and the molecule apart, and are negative where they lie lower. A reaction's top is its highest saddle, or what stands in for one, and its products may lie higher still. Its barrier is that top above the whole molecule's bound state, as it's given. No barrier was searched between that state and the gas or a path's start, so the desorption barrier is taken as the binding's size. A reaction's values are those of the site where its path was followed, and its product may lie lower at another. A table of the fastest reaction's rates takes each method's own fastest at each temperature. But on a layer each reaction's way in from the gas was followed too, and gives the top where it's the harder step. A layer's loss counts from the intact layer, with any co-reactant apart. It's that of one of the better-held molecules, so a weaker one may go sooner, and the last ones later. A method that has no value for it is given r²SCAN+rVV10's in the fates. Those and the uptakes are a freshly dosed layer's, before any co-reactant. A star marks what is bound to the surface, and ·H a molecule or ligand that has taken up a hydrogen.", "rates": {"about": "Rates are by transition-state theory, from each named method's energies on r²SCAN+rVV10's structures, with a value for each temperature. The spread is the range of the methods' logarithms. rev-vdW-DF2 and optB88-vdW are close kin, so their agreement shows little. Gases are ideal, with their translation, rigid rotation, symmetry number and spin. Calculated vibrations are r²SCAN+rVV10's harmonic ones, of the whole molecule and of the surface's light atoms that it engages. A small imaginary one counts as real, and any under 50 cm⁻¹ is raised to that. Estimated vibrations come from a rule of ours, which turns a gas's rigid motions into soft vibrations and is fitted to calculated ones, so their prefactors are only typical ones. On 919 calculated states, most of them outside that fit, it misses the free energy's thermal part by 12% on average (about 13-fold in a rate at 280 °C), and by far more with bulky ligands, so it's shifted to match a like calculated state where there is one. For a bulky precursor that is bonded or reacting on an insulator's layer, that shift instead comes from fits of ours to how tightly its structure is held, made on about 4,000 calculated states. With each face left out in turn, they miss those states' thermal part by 5% on average (about threefold in a rate at 250 °C). They're less sure in the most crowded states, and at a top that is no saddle. On a conductor's layer the same fits are used, and are less sure, since they were made on insulators. They're corrected there by half of their mean miss on the clean face, for that precursor or else for others. Every site is taken to cover 0.2 nm², to match the calculated one, to ignore its neighbours and to trap each molecule that strikes it while it's empty. Desorption follows from that by detailed balance. “At once” marks a constant over kT/h, about 10¹³ s⁻¹, where this theory fails and no spread is given. A reaction's rate is how fast an unreacted site is converted for good, if that were its only reaction. A product can fall back until its by-product leaves, or until a further step uses it up, which is assumed to take a second. Only the time that a site spends unreacted is counted, so a rate can exceed that step's. A layer's group that leaves as a molecule counts as lost only once it's in the gas. An H atom that splits off an arriving molecule on a metal is assumed not to return. The rate includes the wait for a molecule, so it can't exceed the collisions, and methods that all reach that limit may still differ on the barrier. Tunnelling, other conformers and a weakly bound molecule's free gliding are left out, so the spread isn't the whole error. These are single steps on an ideal face, and not rates of growth.", "celsius": [150, 250, 350], "pressures_Pa": {"precursor": 10, "inhibitor": 100, "co-reactant": 100}}, "surfaces": {"Ru(0001)": {"is": "bare Ru(0001)", "work_function_eV": {"r²SCAN+rVV10": 5.15}}, "Si₃N₄": {"is": "amorphous Si₃N₄ with 4.3 NH₂ and 4.3 NH per nm²", "note": "This is one patch of 1.2 nm² of one glass, whose sites differ from each other and from other patches'. Its top has tetrahedra that share an edge, which may be unusually reactive.", "slab's_band_edges_from_the_vacuum_eV": {"r²SCAN+rVV10": {"highest_filled": -4.53, "lowest_empty": -0.76}, "HSE06-D3(BJ)": {"highest_filled": -5.15, "lowest_empty": -0.75}}}}, "precursor_on_the_clean_surfaces": {"Ru(0001)": {"cell": "1.01 nm², 64 atoms before the gas, 3×3 k-points and 510 eV", "doubts": ["Some of these results are doubtful; see the notes after them."], "whole_molecule": {"held_by": "3 bonds between its Ru and the face's Ru and 5 bonds between its C and the face's Ru", "shortest_distances_Å": {"its Ru to the face's Ru": 2.56, "its C to the face's Ru": 2.14}, "its_most_stretched_bond": "Ru–C, by 114%", "bader_charge_of_the_bound_molecule_e": -0.38, "binding_energy_eV": {"r²SCAN+rVV10": -3.15, "rev-vdW-DF2": -2.7, "optB88-vdW": -2.62, "spread": "0.53 eV (17%)"}, "vibrations": "calculated", "desorption": {"log10_prefactor_per_second_at_250_C": 18.1, "log10_rate_constant_per_second": {"r²SCAN+rVV10": [-20.3, -13.0, -8.0], "rev-vdW-DF2": [-15.0, -8.6, -4.3], "optB88-vdW": [-14.0, -7.9, -3.7], "spread": [6.3, 5.1, 4.3]}}}, "fastest_reaction_by_r²SCAN+rVV10_at_250_C": {"equation": "Ru(EtCp)₂ → C₁₄H₁₇Ru* + H*, by C–H scission", "doubts": ["Its top is the highest structure on the lowest way through all that DFT's search calculated, and may be no true saddle.", "Some of these results are doubtful; see the notes after them."], "sort": "scission of one of its C–H bonds", "lengths_at_its_top_Å": {"C–H, parting": 1.44}, "bader_charge_of_the_gas's_atoms_at_its_end_e": -0.59, "barrier_eV": {"r²SCAN+rVV10": 0.21, "rev-vdW-DF2": 0.18, "optB88-vdW": 0.22, "spread": "0.04 eV (19%)"}, "reaction_energy_eV": {"r²SCAN+rVV10": -3.94, "rev-vdW-DF2": -3.44, "optB88-vdW": -3.31, "spread": "0.63 eV (16%)"}, "vibrations": "calculated", "log10_prefactor_per_second_at_250_C": 13.0, "notes_on_the_results": {"doubts": ["An approximate top stands in for its transition state, so its rate is rough.", "On its path the molecule comes near its periodic image, so the values include that contact."]}}, "log10_rate_of_the_fastest_reaction_per_site_per_second": {"r²SCAN+rVV10": [4.2, 4.1, 4.1], "rev-vdW-DF2": [4.2, 4.1, 4.1], "optB88-vdW": [4.2, 4.1, 4.1], "spread": [0.0, 0.0, 0.0]}, "other_reactions": [{"equation": "Ru(EtCp)₂ → Ru(EtCp)* + EtCp*", "no_result": "DFT followed it, but its top, its product or its rate was unsound, so its values are left out. As calculated it wasn't clearly faster than those that are given, though it might be."}], "notes_on_the_results": {"doubts": ["The bound molecule comes within 2.3 Å of its periodic image, so its energy includes that contact.", "The bound molecule has a bond far longer than in the gas (Ru–C, by 114%), so it's only loosely called whole. Its binding, and the barriers that count from it, are those of a molecule that has already opened or partly come apart."]}}, "Si₃N₄": {"cell": "1.16 nm², 105 atoms before the gas, 1×1 k-points and 510 eV", "doubts": ["Some of these results are doubtful; see the notes after them."], "whole_molecule": {"held_by": "no bond or hydrogen bond, going by distances", "shortest_distances_Å": {"its H to the face's Si": 2.65}, "bader_charge_of_the_bound_molecule_e": -0.01, "binding_energy_eV": {"r²SCAN+rVV10": -0.91, "rev-vdW-DF2": -0.8, "optB88-vdW": -1.08, "HSE06-D3(BJ)": -1.05, "ωB97M-V": -1.04, "spread": "0.28 eV (31%)"}, "vibrations": "calculated", "desorption": {"log10_prefactor_per_second_at_250_C": 17.6, "log10_rate_constant_per_second": {"r²SCAN+rVV10": [8.0, 9.8, 11.0], "rev-vdW-DF2": [9.3, 10.9, 12.0], "optB88-vdW": [6.0, 8.2, 9.7], "HSE06-D3(BJ)": [6.3, 8.5, 9.9], "ωB97M-V": [6.5, 8.6, 10.0], "spread": [3.3, 2.7, 2.3]}}}, "fastest_reaction_by_r²SCAN+rVV10_at_250_C": {"equation": "N–H* + Ru(EtCp)₂ → N–Ru(EtCp)* + EtCpH", "doubts": ["Some of these results are doubtful; see the notes after them."], "sort": "exchange of its EtCp with the face's N–H", "lengths_at_its_top_Å": {"N–H, parting": 1.43, "H–C, forming": 1.29, "Ru–N, forming": 2.11}, "barrier_eV": {"r²SCAN+rVV10": 2.53, "rev-vdW-DF2": 2.42, "optB88-vdW": 2.37, "HSE06-D3(BJ)": 2.73, "ωB97M-V": 3.03, "spread": "0.66 eV (26%)"}, "reaction_energy_with_the_by_product_in_the_gas_eV": {"r²SCAN+rVV10": 1.74, "rev-vdW-DF2": 1.67, "optB88-vdW": 1.47, "HSE06-D3(BJ)": 1.69, "ωB97M-V": 1.82, "spread": "0.35 eV (20%)"}, "desorption_barrier_of_the_by_product_eV": {"r²SCAN+rVV10": 0.66, "rev-vdW-DF2": 0.56, "optB88-vdW": 0.74, "HSE06-D3(BJ)": 0.54, "ωB97M-V": 0.48, "spread": "0.26 eV (39%)"}, "vibrations": "calculated", "log10_prefactor_per_second_at_250_C": 12.3, "notes_on_the_results": {"doubts": ["A stretch of its way has no located saddle, and a higher one may lie there.", "A path with a saddle 0.18 eV lower was passed over, for its poorer product or its other stages."]}}, "log10_rate_of_the_fastest_reaction_per_site_per_second": {"r²SCAN+rVV10": [-20.0, -16.4, -14.0], "rev-vdW-DF2": [-20.1, -16.5, -14.1], "optB88-vdW": [-16.2, -13.4, -11.4], "HSE06-D3(BJ)": [-20.8, -17.1, -14.5], "ωB97M-V": [-24.4, -20.1, -17.0], "spread": [8.2, 6.7, 5.6]}, "notes_on_the_results": {"doubts": ["The bound molecule comes within 2.7 Å of its periodic image, so its energy includes that contact."]}}}, "inhibitor_on_the_clean_surfaces": {"Ru(0001)": {"cell": "1.01 nm², 64 atoms before the gas, 3×3 k-points and 540 eV", "whole_molecule": {"held_by": "1 bond between its O and the face's Ru", "shortest_distances_Å": {"its O to the face's Ru": 2.24}, "bader_charge_of_the_bound_molecule_e": 0.02, "binding_energy_eV": {"r²SCAN+rVV10": -1.09, "rev-vdW-DF2": -0.89, "optB88-vdW": -0.94, "spread": "0.20 eV (18%)"}, "vibrations": "calculated", "desorption": {"log10_prefactor_per_second_at_250_C": 16.6, "log10_rate_constant_per_second": {"r²SCAN+rVV10": [4.5, 6.8, 8.4], "rev-vdW-DF2": [6.9, 8.8, 10.0], "optB88-vdW": [6.3, 8.3, 9.6], "spread": [2.4, 2.0, 1.6]}}}, "fastest_reaction_by_r²SCAN+rVV10_at_250_C": {"equation": "iPrOH → OiPr* + H*, by O–H scission", "sort": "scission of its O–H bond", "lengths_at_its_top_Å": {"O–H, parting": 1.42}, "bader_charge_of_the_gas's_atoms_at_its_end_e": -0.78, "barrier_eV": {"r²SCAN+rVV10": 0.75, "rev-vdW-DF2": 0.7, "optB88-vdW": 0.76, "spread": "0.06 eV (8%)"}, "top_eV": {"r²SCAN+rVV10": -0.34, "rev-vdW-DF2": -0.19, "optB88-vdW": -0.18, "spread": "0.16 eV (47%)"}, "vibrations": "calculated and estimated", "log10_prefactor_per_second_at_250_C": 12.7}, "log10_rate_of_the_fastest_reaction_per_site_per_second": {"r²SCAN+rVV10": [5.5, 5.4, 5.2], "rev-vdW-DF2": [5.3, 4.8, 4.3], "optB88-vdW": [5.2, 4.7, 4.2], "spread": [0.3, 0.7, 1.0]}, "other_reactions": [{"equation": "iPrOH → C₃H₇O* + H*, by C–H scission", "doubts": ["Some of these results are doubtful; see the notes after them."], "notes_on_the_results": {"doubts": ["Its reaction energy is that of a lower form of the product, to which no way was calculated."]}}]}, "Si₃N₄": {"cell": "1.16 nm², 105 atoms before the gas, 1×1 k-points and 540 eV", "whole_molecule": {"held_by": "1 hydrogen bond between its H and the face's N and 2 hydrogen bonds between its O and the face's H", "shortest_distances_Å": {"its H to the face's N": 1.92, "its O to the face's H": 1.97}, "bader_charge_of_the_bound_molecule_e": -0.03, "binding_energy_eV": {"r²SCAN+rVV10": -0.91, "rev-vdW-DF2": -0.84, "optB88-vdW": -0.95, "HSE06-D3(BJ)": -0.92, "ωB97M-V": -0.89, "spread": "0.11 eV (12%)"}, "vibrations": "calculated", "desorption": {"log10_prefactor_per_second_at_250_C": 16.9, "log10_rate_constant_per_second": {"r²SCAN+rVV10": [7.3, 9.1, 10.3], "rev-vdW-DF2": [8.0, 9.7, 10.9], "optB88-vdW": [6.8, 8.7, 10.0], "HSE06-D3(BJ)": [7.2, 9.0, 10.3], "ωB97M-V": [7.5, 9.3, 10.5], "spread": [1.2, 1.0, 0.9]}}}, "fastest_reaction_by_r²SCAN+rVV10_at_250_C": {"equation": "iPrOH → OiPr* + H*, by O–H scission, opening one of the face's Si–N bonds", "sort": "scission of its O–H bond", "lengths_at_its_top_Å": {"O–H, parting": 1.78, "N–Si, parting": 1.91, "H–N, forming": 1.03, "O–Si, forming": 2.4}, "bader_charge_of_the_gas's_atoms_at_its_end_e": -0.5, "barrier_eV": {"r²SCAN+rVV10": 1.32, "rev-vdW-DF2": 1.27, "optB88-vdW": 1.28, "HSE06-D3(BJ)": 1.4, "ωB97M-V": 1.37, "spread": "0.13 eV (10%)"}, "top_eV": {"r²SCAN+rVV10": 0.41, "rev-vdW-DF2": 0.42, "optB88-vdW": 0.33, "HSE06-D3(BJ)": 0.48, "ωB97M-V": 0.49, "spread": "0.16 eV (39%)"}, "vibrations": "calculated", "log10_prefactor_per_second_at_250_C": 11.7}, "log10_rate_of_the_fastest_reaction_per_site_per_second": {"r²SCAN+rVV10": [-5.3, -4.3, -3.9], "rev-vdW-DF2": [-5.5, -4.5, -4.7], "optB88-vdW": [-4.4, -3.5, -3.4], "HSE06-D3(BJ)": [-6.2, -5.0, -4.7], "ωB97M-V": [-6.2, -5.0, -4.3], "spread": [1.8, 1.5, 1.3]}, "other_reactions": [{"equation": "NH₂* + iPrOH → OiPr* + NH₃", "r²SCAN+rVV10": {"reaction_energy_with_the_by_product_in_the_gas_eV": -0.72}}]}}, "inhibitor_layers": {"Ru(0001)": {"form": "a layer of C₃H₇O from iPrOH, held by O–Ru bonds (iPrOH → C₃H₇O* + ½ H₂)", "molecules_in_the_cell": 6, "molecules_per_nm2": 3.8, "height_Å": 4.6, "bonds_to_the_face": {"O–Ru": {"for_each_molecule": 3.0, "mean_Å": 2.17}}, "share_of_the_face_hidden_from_above": 0.88, "widest_opening_from_above_Å": 2.4, "widest_opening_with_one_missing_Å": 3.6, "energy_of_adding_the_first_eV": {"r²SCAN+rVV10": -1.24, "rev-vdW-DF2": -1.09, "optB88-vdW": -1.18, "spread": "0.15 eV (12%)"}, "loss_by_heat": {"equation": "C₃H₇O* → C₃H₆O + H*", "doubts": ["Some of these results are doubtful; see the notes after them."], "top_eV": {"r²SCAN+rVV10": 0.93, "rev-vdW-DF2": 0.89, "optB88-vdW": 0.92, "spread": "0.04 eV (4%)"}, "reaction_energy_with_the_by_product_in_the_gas_eV": {"r²SCAN+rVV10": 1.16, "rev-vdW-DF2": 0.92, "optB88-vdW": 1.09, "spread": "0.24 eV (21%)"}, "vibrations": "calculated", "log10_rate_per_molecule_per_second": {"r²SCAN+rVV10": [4.2, 5.9, 7.1], "rev-vdW-DF2": [4.6, 6.3, 7.4], "optB88-vdW": [4.2, 5.9, 7.1], "spread": [0.4, 0.4, 0.3]}, "notes_on_the_results": {"doubts": ["A stretch of its way has no located saddle, and a higher one may lie there.", "The layer is crowded, in that its weakest molecule gains 0.4 eV less than a lone one in r²SCAN+rVV10. Any one molecule's loss can relieve that, so a fast loss may only thin the layer."]}}}, "Si₃N₄": {"form": "a layer of C₃H₇O and H from iPrOH, held by O–Si bonds, in which each molecule has opened one of the face's own bonds (iPrOH → C₃H₇O* + H*)", "doubts": ["Some of these results are doubtful; see the notes after them."], "molecules_in_the_cell": 2, "molecules_per_nm2": 1.7, "height_Å": 3.8, "bonds_to_the_face": {"O–Si": {"for_each_molecule": 1.0, "mean_Å": 1.65}}, "share_of_the_face_hidden_from_above": 0.41, "widest_opening_from_above_Å": 6.1, "widest_opening_with_one_missing_Å": 8.3, "face's_protons_left_in_the_cell": {"N–H": 17}, "energy_of_adding_the_first_eV": {"r²SCAN+rVV10": -1.88, "rev-vdW-DF2": -1.7, "optB88-vdW": -1.87, "HSE06-D3(BJ)": -1.83, "ωB97M-V": -1.88, "spread": "0.18 eV (10%)"}, "notes_on_the_results": {"doubts": ["By r²SCAN+rVV10 this form wouldn't be taken up in 100 s at 100 Pa and then stay for a second, between 100 and 300 °C, so the layer may not form.", "The layer that we call full hides 41% of the face, not counting the face's own groups, and has an opening 6.1 Å wide. One more molecule can be added, and only our criterion on its energy stops the layer there.", "Its first molecule's energy is -1.88 eV in r²SCAN+rVV10, where the separate calculation of its reactions on the clean face gave -1.16, at another site or in another pose or cell."]}}}, "precursor_on_a_full_layer": {"Ru(0001)": {"note": "These take the layer as given, though r²SCAN+rVV10 doesn't show it to stay at 150 or 250 or 350 °C.", "cell": "1.57 nm², with 166 atoms in the slab and its layer, 2×2 k-points and a cutoff of 540 eV", "not_searched": ["The clean face's reaction Ru(EtCp)₂ → Ru(EtCp)* + EtCp* wasn't searched here."], "whole_molecule": {"held_by": "no bond or hydrogen bond, going by distances", "shortest_distances_Å": {"its Ru to an inhibitor's H": 3.1}, "height_of_its_Ru_above_the_undisturbed_layer's_highest_heavy_atom_Å": 3.5, "bader_charge_of_the_bound_molecule_e": 0.01, "binding_energy_eV": {"r²SCAN+rVV10": -0.64, "rev-vdW-DF2": -0.54, "optB88-vdW": -0.8, "spread": "0.26 eV (41%)"}, "vibrations": "estimated", "desorption": {"log10_rate_constant_per_second": {"r²SCAN+rVV10": [12.0, "at once", "at once"], "rev-vdW-DF2": ["at once", "at once", "at once"], "optB88-vdW": [10.0, 11.6, 12.7]}}}, "fastest_reaction_by_r²SCAN+rVV10_at_250_C": {"equation": "Ru(EtCp)₂ → C₁₄H₁₇Ru* + H*, by C–H scission", "doubts": ["Some of these results are doubtful; see the notes after them."], "sort": "scission of one of its C–H bonds", "lengths_at_its_top_Å": {"C–H, parting": 1.53}, "barrier_eV": {"r²SCAN+rVV10": 0.92, "rev-vdW-DF2": 1.34, "optB88-vdW": 1.44, "spread": "0.52 eV (57%)"}, "top_eV": {"r²SCAN+rVV10": 0.28, "rev-vdW-DF2": 0.79, "optB88-vdW": 0.64, "spread": "0.51 eV (182%)"}, "reaction_energy_eV": {"r²SCAN+rVV10": -0.43, "optB88-vdW": 0.0}, "vibrations": "estimated", "log10_prefactor_per_second_at_250_C": 11.8, "notes_on_the_results": {"doubts": ["By r²SCAN+rVV10 at 250 °C its H could return within a second, so its rate holds only if that H is carried off.", "Its saddle wasn't followed down to the reactants and the products.", "The search moved inhibitors by up to 2.7 Å across the face, and the energies include that. No barrier to those moves was calculated, so the layer may block more than this shows."]}}, "log10_rate_of_the_fastest_reaction_per_site_per_second": {"r²SCAN+rVV10": [-4.5, -4.1, -3.9], "rev-vdW-DF2": [-10.6, -9.1, -8.0], "optB88-vdW": [-8.7, -7.6, -6.7], "spread": [6.1, 5.0, 4.1]}}, "Si₃N₄": "It wasn't calculated, since this layer isn't shown to stay at any of these temperatures, by any of the methods."}, "precursor_on_a_layer_with_one_molecule_missing": {"Si₃N₄": "It wasn't calculated, since this layer isn't shown to stay at any of these temperatures, by any of the methods."}, "comparison": {"about": "These are calculated steps on ideal slabs, and no forecast of whether or where a film grows, even where the methods agree. A rule that we built on such steps called 22 of 50 published cases of selective deposition rightly (44%), where always saying “no selectivity” gets 25. What follows comes from the same states as the rates above. The precursor's uptake is how often an empty site gains it for at least a second. Where the bound molecule stays that long, every collision is assumed to count, less any that a calculated saddle before that state turns back. Otherwise it's the collisions times the chance of its likeliest reaction that leaves its central atom there. It has a range where a product can fall back or carry that atom off, or where the whole molecule, if it ignored its neighbours, would fill most sites but leaves within a second, as the further step that uses that state up takes a second or no time. Where r²SCAN+rVV10 has a by-product leave within that second, its calculated exit is the further step, and gives no range. By our own criterion the inhibitor stays where a lone molecule takes the layer's form within 100 s at 100 Pa, and then can't return to the gas within a second. A form that loses an H to a metal, or an acidic one to a bare metallic nitride's N or a metal's adsorbed O (whose hop to the metal is assumed), stays instead unless it's over 0.2 eV uphill in free energy, with that H adsorbed or gone as H₂ at 0.1 Pa, and always where we lack the H's energy. The layer is then taken to be complete, unless heat removes one of its molecules, or takes one over the top of a scission on a metal (other than a β hydrogen's), within a second, which may only thin it, and the precursor then has no rate. Nor has it where a form that wouldn't last crosses such a top, or loses one of two fragments other than H, sooner than it returns to the gas. Otherwise, where no form stays the surface is taken to be clean, though a few molecules may still break there, and where only another form does, whose layer wasn't calculated, the precursor has no rate. A layer is full by our own cut-off on what a further molecule gains, and a missing molecule's site is as it was before the inhibitor came. Further bonds, cross-links and reactions of a molecule's leftover ligands are left out, and only a few sorts of loss were searched. A form that has given off a by-product is assumed not to return, though on a hydroxylated oxide it might, by taking a neighbouring OH's proton.", "the_inhibitor's_fate": {"Ru(0001)": {"r²SCAN+rVV10": ["thins or decomposes", "thins or decomposes", "thins or decomposes"], "rev-vdW-DF2": ["thins or decomposes", "thins or decomposes", "thins or decomposes"], "optB88-vdW": ["thins or decomposes", "thins or decomposes", "thins or decomposes"]}, "Si₃N₄": {"r²SCAN+rVV10": ["doesn't stay by the paths that were found", "doesn't stay by the paths that were found", "doesn't stay by the paths that were found"], "rev-vdW-DF2": ["doesn't stay by the paths that were found", "doesn't stay by the paths that were found", "doesn't stay by the paths that were found"], "optB88-vdW": ["doesn't stay by the paths that were found", "doesn't stay by the paths that were found", "doesn't stay by the paths that were found"], "HSE06-D3(BJ)": ["doesn't stay by the paths that were found", "doesn't stay by the paths that were found", "doesn't stay by the paths that were found"], "ωB97M-V": ["doesn't stay by the paths that were found", "doesn't stay by the paths that were found", "doesn't stay by the paths that were found"]}}, "log10_of_the_precursor's_uptake_on_Ru(0001)_over_that_on_Si₃N₄": {"without the inhibitor": {"r²SCAN+rVV10": [24.2, 20.6, 18.1], "rev-vdW-DF2": [24.3, 20.7, 18.2], "optB88-vdW": [20.4, 17.5, 15.5], "spread": [3.9, 3.2, 2.7]}}, "at_250_C": {"the inhibitor": "By r²SCAN+rVV10, on Ru(0001) the inhibitor thins or decomposes, and on Si₃N₄ it doesn't stay by the paths that were found. On Ru(0001) heat removes a better-held molecule of the layer in very roughly 10^-6 s (C₃H₇O* → C₃H₆O + H*, +1.2 eV). What that leaves can differ from the calculated gap. On Si₃N₄ the inhibitor would react in about 10^4.3 s, so a longer dose or a slightly lower barrier would leave some of it. ", "without the inhibitor": "By r²SCAN+rVV10, on Ru(0001) the precursor binds by 3.2 eV and stays, and is assumed to be taken up at every collision, which is an upper limit, as any barrier on its way in is left out. On Ru(0001) its bound state already has a bond far longer than in the gas, and so is partly reacted. On Si₃N₄ the precursor is taken up by reacting (N–H* + Ru(EtCp)₂ → N–Ru(EtCp)* + EtCpH), at under 10^-10 s⁻¹. On Si₃N₄ part of that reaction's way has no calculated top, so the rate may be too high. On Si₃N₄ that reaction may have an easier way than the one that is given, so the rate may be too low. Its calculated uptake is at least tenfold faster on Ru(0001) by all 3 methods."}}, "run_times": {"about": "Measured hours of all the calculations that this pair draws on, most of which other records share. A card is a GPU.", "programs": ["dft", "dft", "PET-MAD-S 1.6.0", "simple-dftd3 1.7"], "r²SCAN+rVV10": {"core_hours": 1957.84, "card_hours": 0.31}, "rev-vdW-DF2": {"core_hours": 305.22}, "optB88-vdW": {"core_hours": 243.74}, "HSE06-D3(BJ)": {"core_hours": 4.91, "card_hours": 0.07}, "ωB97M-V": {"core_hours": 11.15, "card_hours": 0.12}, "searches, and other runs": {"core_hours": 696.21, "card_hours": 0.23}}}